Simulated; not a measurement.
{"material": "amorphous SiO₂/largely crystalline HfO₂ with an oxide layer of 75% Ge and 25% Pm", "family": "dipole layers between amorphous silica and largely crystalline hafnia", "design": {"dopant": "Ge", "codopant": "Pm", "share": 25}, "added_cations_1e14_per_cm2": {"Ge": 5.44, "Pm": 1.81}, "method": "Learned potentials made this structure. NEP89 quenched the two films, and PET-MAD relaxed them, and then, with every mass set to 25 u, melted the middle of the stack at 5000 K, held it at 3200 K for 4.5 ps, cooled it to 1400 K in 9 ps and then to 100 K, and relaxed it. r²SCAN in our DFT code at 500 eV (PAW, Γ point, dipole correction) then relaxed it for up to 12 steps, towards 0.12 eV/Å. Atoms tagged 0 stayed where the potentials put them, and those tagged 2 moved as one body. The undoped stacks' and crystalline oxides' values were calculated beforehand in our DFT code, with the same PAW files. A threshold shift is the vacuum step of a blank, which is the same stack with a layer of HfO₂, less this stack's. The learned potential is poor for open 4f shells, so it melted La in place of Pm, and only the DFT relaxation tells the two apart. There Pm is trivalent, with its 4f electrons held in the core, so their levels are left out of the gap.", "check_against_measurements": "This method missed its check: for six elements, differences between mean shifts were 0.32 V off, where 0.25 was allowed and predicting no change gives 0.44. That supports a large change's direction, and not its size. The other quantities are unchecked. No measured shift was compared for Ge. No measured shift was compared for Pm.", "limits": "There is no silicon channel, gate metal or fixed charge, and the layer was put at the interface by hand. The potentials have no explicit long-range electrostatics. PET-MAD's energies favour large dipoles more than r²SCAN's do, so it probably exaggerates differences between layers. The slab's free faces can set its gap. The melt's height is fixed by an assumed volume for each oxide, which the added thickness mostly repeats.", "note": "This is one small glass. Its step scatters from glass to glass by 0.6 to 1.2 V, depending on the layer, so only the mean of many is a prediction. A state's shares are as our DFT code divides it among the atoms, and another division would give other shares.", "caution": "Some of these results are doubtful; see the notes after them.", "zero_of_the_shifts": "The blank only adds HfO₂ to HfO₂, which should shift nothing, yet its vacuum step lies 0.26 ± 0.05 V from that of the stack with no layer, for an unknown cause. So the zero of these shifts is unsure by about that much, and those from the blank were mostly more negative than the measured ones. This layer's mean shift is negative from the blank and positive from the stack with no layer, so the calculation doesn't show which way it moves a threshold.", "threshold_shift_of_all_cells_V": {"mean": -0.128, "standard_error": 0.075, "cells": 126, "mean_from_the_stack_with_no_layer": 0.147}, "r2SCAN": {"vacuum_step_hafnia_less_silica_eV": -1.41, "slab_gap_eV": 3.353, "highest_filled_state_shares": {"Si": 0.0, "O": 0.94, "Hf": 0.05, "Ge": 0.0, "Pm": 0.0}, "lowest_empty_state_shares": {"Si": 0.07, "O": 0.51, "Hf": 0.01, "Ge": 0.4, "Pm": 0.01}, "threshold_shift_V": -0.442, "largest_force_left_eV_per_angstrom": 0.084, "dopants": {"Ge": {"effective_coordination_number": 4.12, "oxygen_bond_angstrom": 1.774, "share_of_its_oxygens_on_Si": 0.27, "share_of_its_oxygens_on_Hf": 0.55}, "Pm": {"effective_coordination_number": 5.93, "oxygen_bond_angstrom": 2.344, "share_of_its_oxygens_on_Si": 0.36, "share_of_its_oxygens_on_Hf": 0.64}}, "Si_O_Si_bridges": 41, "oxygens_on_one_Si": 14, "O_O_bonds": 0}, "structure_from_the_learned_potentials": {"cell_angstrom": [10.5, 10.5, 29.0], "elements": "Si Si Si O O O O O Si O O O O O O O O O Si O Si O O O Si O O O O O Si O Si O O Si Si O Si Si Si O O O Si O O O Si O O Si O Si Si O O O O O O O O Si O O O Si Si O Si Si Hf O O Hf Hf O Hf O O O O O O Hf O Hf O Hf Hf O O Hf Hf O O O O Hf O O Hf O O O O Hf Hf Hf O Hf O O O O O Hf O O O O O Hf O Hf Hf O Hf O O O Hf O Hf O O O O O Hf O O O Ge Ge Ge O O Ge O O O O O Pm O Ge Pm O O O O Ge O O O", "tags": "10100011001001011011010010101011010110001111011001101101000110010101100012212221222112122222121212221112112111221111212111212122111122222121112111111111111111111111111", "positions_angstrom": [[5.138, 8.135, 11.163], [5.356, 6.507, 5.762], [5.276, 2.067, 9.085], [4.18, 5.397, 5.6], [1.628, 4.806, 5.529], [1.114, 8.47, 7.696], [4.204, 3.209, 9.622], [7.108, 5.18, 10.701], [8.049, 5.33, 5.973], [6.78, 2.412, 8.426], [0.902, 7.518, 14.366], [6.089, 2.103, 5.909], [2.906, 4.525, 7.825], [3.075, 6.407, 15.854], [0.042, 10.028, 5.897], [3.243, 6.163, 13.18], [5.177, 4.34, 12.349], [6.75, 5.894, 5.168], [2.769, 3.954, 9.311], [5.589, 9.468, 11.88], [1.043, 8.726, 6.103], [5.584, 8.188, 9.601], [2.514, 9.02, 5.544], [9.442, 9.755, 8.23], [0.873, 1.564, 9.321], [4.476, 9.098, 7.448], [3.45, 7.878, 10.988], [7.927, 3.803, 6.482], [3.374, 0.182, 11.866], [8.487, 1.21, 6.678], [9.162, 3.331, 12.771], [2.12, 0.543, 9.574], [0.017, 8.71, 8.853], [9.386, 4.889, 12.243], [3.513, 2.834, 5.888], [10.317, 7.118, 15.534], [10.0, 0.94, 12.002], [0.571, 7.324, 5.443], [4.574, 1.642, 6.261], [4.758, 7.742, 8.282], [8.55, 4.512, 10.847], [8.402, 2.957, 11.309], [5.472, 1.101, 10.358], [8.624, 0.531, 12.667], [0.358, 5.767, 5.882], [1.481, 3.023, 9.548], [0.87, 8.815, 10.262], [5.62, 6.753, 7.344], [9.351, 6.058, 8.408], [10.144, 3.132, 16.75], [0.846, 10.483, 12.328], [4.083, 9.208, 5.867], [9.246, 4.829, 9.448], [3.259, 6.522, 9.999], [9.804, 0.37, 7.101], [9.608, 7.417, 9.209], [4.896, 7.964, 5.142], [0.142, 5.61, 7.503], [4.504, 1.344, 7.866], [6.61, 9.134, 20.167], [2.281, 5.269, 10.216], [0.369, 1.413, 7.805], [4.37, 0.25, 5.443], [5.706, 5.489, 11.364], [9.456, 5.36, 5.147], [8.895, 5.249, 17.882], [3.315, 7.041, 8.448], [10.202, 4.697, 17.049], [5.041, 0.479, 11.781], [8.207, 6.273, 7.294], [3.06, 4.377, 6.201], [7.349, 2.369, 6.89], [4.735, 9.564, 15.835], [9.855, 5.107, 23.802], [6.358, 7.914, 23.857], [8.164, 0.002, 19.676], [1.108, 9.065, 23.426], [9.857, 10.357, 23.803], [8.105, 3.814, 23.43], [6.488, 2.096, 15.926], [1.107, 7.595, 22.035], [1.105, 5.071, 21.844], [2.855, 5.107, 23.797], [4.638, 8.188, 19.045], [1.021, 5.052, 18.017], [2.857, 1.231, 22.327], [10.198, 1.16, 10.377], [8.108, 9.064, 23.43], [6.353, 2.664, 23.858], [6.356, 1.228, 22.332], [1.106, 3.815, 23.425], [8.104, 2.343, 22.044], [6.386, 3.678, 19.145], [2.857, 6.481, 22.327], [8.335, 4.605, 19.707], [4.615, 10.32, 21.845], [9.661, 6.242, 20.172], [2.857, 7.917, 23.853], [4.612, 5.071, 21.846], [4.607, 3.815, 23.428], [4.211, 1.387, 18.193], [2.844, 5.97, 20.133], [0.924, 10.24, 19.837], [8.107, 7.594, 22.041], [3.256, 9.578, 17.433], [6.497, 9.854, 14.923], [8.105, 5.068, 21.847], [7.839, 9.217, 16.347], [9.721, 7.691, 18.762], [9.968, 1.202, 16.992], [4.609, 7.595, 22.039], [9.854, 1.229, 22.33], [3.452, 8.812, 14.438], [9.491, 9.012, 20.182], [7.663, 7.747, 18.063], [6.382, 6.18, 20.106], [8.106, 10.319, 21.848], [7.272, 1.261, 14.241], [6.356, 5.105, 23.804], [8.895, 7.86, 15.359], [9.962, 3.606, 19.921], [3.065, 3.423, 19.772], [1.105, 10.32, 21.843], [6.264, 1.899, 17.817], [9.86, 7.916, 23.853], [4.707, 10.265, 19.571], [4.61, 9.065, 23.428], [1.104, 2.344, 22.036], [1.34, 4.369, 19.888], [4.584, 5.465, 17.854], [6.272, 1.059, 20.078], [1.144, 8.376, 19.261], [6.358, 6.478, 22.331], [4.607, 2.345, 22.038], [9.856, 6.48, 22.329], [6.357, 10.355, 23.806], [2.858, 10.357, 23.796], [2.947, 3.46, 13.974], [2.854, 2.667, 23.851], [5.266, 4.939, 14.998], [4.617, 4.646, 19.713], [10.259, 5.487, 15.623], [9.857, 2.666, 23.855], [9.858, 0.997, 20.27], [4.824, 6.064, 16.221], [6.317, 7.717, 19.215], [4.088, 4.668, 13.683], [8.753, 0.424, 15.57], [0.009, 2.358, 12.765], [2.624, 7.286, 14.364], [5.525, 1.288, 13.064], [0.361, 7.558, 17.006], [1.272, 0.868, 15.912], [4.695, 5.758, 10.133], [3.824, 0.872, 15.673], [2.628, 7.25, 18.09], [5.512, 7.653, 16.281], [1.939, 10.022, 10.973], [2.329, 1.365, 13.918], [5.787, 6.961, 12.058], [9.264, 9.786, 17.832], [8.24, 3.027, 14.013], [2.867, 0.293, 20.236], [2.706, 0.773, 17.16], [6.193, 10.206, 17.576], [8.219, 1.584, 18.229], [1.247, 1.024, 18.278]]}, "structure_after_r2SCAN": {"cell_angstrom": [10.5, 10.5, 29.0], "elements": "Si Si Si O O O O O Si O O O O O O O O O Si O Si O O O Si O O O O O Si O Si O O Si Si O Si Si Si O O O Si O O O Si O O Si O Si Si O O O O O O O O Si O O O Si Si O Si Si Hf O O Hf Hf O Hf O O O O O O Hf O Hf O Hf Hf O O Hf Hf O O O O Hf O O Hf O O O O Hf Hf Hf O Hf O O O O O Hf O O O O O Hf O Hf Hf O Hf O O O Hf O Hf O O O O O Hf O O O Ge Ge Ge O O Ge O O O O O Pm O Ge Pm O O O O Ge O O O", "tags": "10100011001001011011010010101011010110001111011001101101000110010101100012212221222112122222121212221112112111221111212111212122111122222121112111111111111111111111111", "positions_angstrom": [[5.112, 8.141, 11.177], [5.356, 6.507, 5.762], [5.273, 2.07, 9.085], [4.18, 5.397, 5.6], [1.628, 4.806, 5.529], [1.114, 8.47, 7.696], [4.204, 3.211, 9.616], [7.165, 5.277, 10.744], [8.049, 5.33, 5.973], [6.78, 2.412, 8.426], [0.858, 7.345, 14.309], [6.089, 2.103, 5.909], [2.906, 4.525, 7.825], [3.044, 6.346, 15.837], [0.042, 10.028, 5.897], [3.198, 5.991, 13.141], [5.247, 4.314, 12.317], [6.75, 5.894, 5.168], [2.768, 3.948, 9.308], [5.557, 9.484, 11.871], [1.043, 8.726, 6.103], [5.562, 8.19, 9.613], [2.514, 9.02, 5.544], [9.442, 9.755, 8.23], [0.875, 1.565, 9.322], [4.476, 9.098, 7.448], [3.43, 7.864, 10.998], [7.927, 3.803, 6.482], [3.355, 0.232, 11.901], [8.487, 1.21, 6.678], [9.144, 3.311, 12.802], [2.125, 0.548, 9.58], [0.017, 8.71, 8.853], [9.404, 4.872, 12.3], [3.513, 2.834, 5.888], [10.28, 6.93, 15.475], [10.0, 0.923, 12.005], [0.571, 7.324, 5.443], [4.574, 1.642, 6.261], [4.758, 7.742, 8.282], [8.577, 4.546, 10.887], [8.389, 2.985, 11.323], [5.455, 1.108, 10.36], [8.623, 0.492, 12.652], [0.358, 5.767, 5.882], [1.478, 3.024, 9.549], [0.862, 8.84, 10.26], [5.62, 6.753, 7.344], [9.351, 6.058, 8.408], [10.058, 2.931, 16.746], [0.859, 10.484, 12.335], [4.083, 9.208, 5.867], [9.261, 4.844, 9.472], [3.279, 6.51, 10.0], [9.804, 0.37, 7.101], [9.612, 7.418, 9.203], [4.896, 7.964, 5.142], [0.142, 5.61, 7.503], [4.504, 1.344, 7.866], [6.494, 8.84, 20.124], [2.303, 5.261, 10.218], [0.369, 1.413, 7.805], [4.37, 0.25, 5.443], [5.735, 5.514, 11.378], [9.456, 5.36, 5.147], [8.852, 5.07, 17.847], [3.315, 7.041, 8.448], [10.141, 4.505, 16.985], [5.028, 0.5, 11.789], [8.207, 6.273, 7.294], [3.06, 4.377, 6.201], [7.349, 2.369, 6.89], [4.682, 9.375, 15.735], [9.772, 4.757, 23.751], [6.276, 7.564, 23.807], [8.074, -0.307, 19.622], [1.026, 8.715, 23.376], [9.774, 10.007, 23.752], [8.023, 3.465, 23.38], [6.445, 1.937, 15.94], [1.024, 7.246, 21.985], [1.022, 4.721, 21.793], [2.773, 4.758, 23.747], [4.538, 7.909, 18.943], [0.968, 4.873, 17.944], [2.774, 0.882, 22.277], [10.208, 1.167, 10.388], [8.026, 8.714, 23.38], [6.271, 2.315, 23.808], [6.273, 0.878, 22.282], [1.023, 3.466, 23.375], [8.022, 1.994, 21.994], [6.281, 3.43, 19.078], [2.775, 6.132, 22.277], [8.282, 4.312, 19.648], [4.532, 9.971, 21.794], [9.609, 5.923, 20.134], [2.775, 7.568, 23.802], [4.529, 4.722, 21.795], [4.524, 3.465, 23.377], [4.107, 1.095, 18.128], [2.766, 5.712, 20.064], [0.835, 9.9, 19.791], [8.025, 7.244, 21.991], [3.146, 9.279, 17.301], [6.452, 9.737, 14.873], [8.023, 4.718, 21.797], [7.766, 9.014, 16.294], [9.65, 7.365, 18.685], [9.887, 0.989, 17.001], [4.526, 7.246, 21.989], [9.772, 0.879, 22.28], [3.436, 8.648, 14.297], [9.384, 8.681, 20.094], [7.583, 7.502, 18.021], [6.293, 5.907, 20.056], [8.023, 9.969, 21.797], [7.267, 1.167, 14.25], [6.273, 4.756, 23.754], [8.859, 7.676, 15.317], [9.902, 3.311, 19.818], [2.973, 3.184, 19.657], [1.022, 9.971, 21.793], [6.182, 1.657, 17.811], [9.777, 7.567, 23.803], [4.624, 9.968, 19.512], [4.528, 8.715, 23.378], [1.022, 1.994, 21.986], [1.261, 4.137, 19.805], [4.489, 5.314, 17.805], [6.181, 0.766, 20.029], [1.062, 8.034, 19.24], [6.275, 6.129, 22.281], [4.524, 1.996, 21.988], [9.773, 6.13, 22.279], [6.274, 10.005, 23.756], [2.775, 10.008, 23.746], [2.987, 3.268, 13.831], [2.772, 2.318, 23.801], [5.2, 4.784, 14.981], [4.519, 4.412, 19.647], [10.197, 5.293, 15.56], [9.774, 2.317, 23.804], [9.777, 0.666, 20.219], [4.783, 5.932, 16.186], [6.223, 7.437, 19.149], [4.09, 4.52, 13.614], [8.714, 0.246, 15.548], [-0.006, 2.33, 12.785], [2.584, 7.139, 14.296], [5.554, 1.286, 13.064], [0.344, 7.349, 16.943], [1.208, 0.754, 15.865], [4.725, 5.764, 10.138], [3.734, 0.657, 15.586], [2.546, 7.0, 18.047], [5.538, 7.492, 16.177], [1.95, 10.024, 10.979], [2.257, 1.256, 13.92], [5.752, 6.977, 12.092], [9.178, 9.539, 17.778], [8.22, 2.949, 14.031], [2.782, -0.033, 20.183], [2.622, 0.498, 17.091], [6.123, 9.964, 17.532], [8.134, 1.337, 18.222], [1.159, 0.67, 18.228]]}, "notes_on_the_results": {"known_limit": "Where our DFT code holds a lanthanide's 4f shell in the core, it uses pslibrary's PAW files with an added f projector. That projector was set by agreement with VASP, so a repeat in VASP isn't wholly independent. "}, "run_times": ["melt and quench of 2 cells with the learned potential PET-MAD, 64 runs (167 atoms): 2,065 to 4,726 s each on 4 vCPUs (AMD EPYC, Intel Xeon).", "r²SCAN relaxation in our DFT code, 127 runs (167 atoms): 105 to 1,175 s each on 16 vCPUs (AMD EPYC, Intel Xeon).", "HSE06 single point in our DFT code, 4 runs (167 atoms): 451 to 855 s each on 16 vCPUs (AMD EPYC)."]}